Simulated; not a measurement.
{"formula": "Y2SbBr2", "space_group": "P-3m1", "property": "relaxed structure and formation energy", "method": {"name": "r²SCAN+rVV10", "program": "dft", "known_error": "On layered crystals in our tests, it missed measured formation enthalpies by 0.08 eV per atom and volumes by 1.9% on average. Its competing phases and elements may have used any of our builds. Put on one zero, their energies agreed within 0.13 meV per atom in nine of ten, but about one magnetic run in fifty ended in another state."}, "notes": ["A learned potential took the relaxation's first steps, and DFT finished it. No distortion of lower symmetry was looked for, except any that an order of spins or orbitals brings, so the crystal may be unstable against one.", "The values with spin–orbit coupling rest on a further run, with no atom moved. All the others leave it out.", "The hull is built from a list of measured and predicted phases of these elements, in the same method. Most of those were relaxed by a learned potential and then loosely by DFT, which in a few left the potential's cell as it was.", "In our tests the cohesive energies of 22 transition metals missed by 0.4 eV per atom on average, and a compound carries its elements' errors in proportion.", "The states at the Fermi level are averaged over about 0.1 eV.", "Our list of phases has no other structure of this formula, so none was compared."], "values": {"formation_energy_eV_per_atom": -1.719, "energy_above_hull_meV_per_atom": 8, "cohesive_energy_eV_per_atom": 4.61, "band_gap_eV": 0.0, "states_at_fermi_level_per_eV_per_atom": 0.3, "unenhanced_sommerfeld_coefficient_mJ_per_K2_per_mol_of_atoms": 0.7, "density_g_per_cm3": 5.01, "volume_Å3_per_atom": 30.47, "magnetic_order": "none", "formation_energy_with_spin_orbit_eV_per_atom": -1.717, "band_gap_with_spin_orbit_eV": 0.0, "states_at_fermi_level_with_spin_orbit_per_eV_per_atom": 0.3, "dimensions_of_bonding": 2, "is_polar": false, "nearest_neighbours_Å": {"Y–Br": 2.97, "Y–Sb": 2.99}, "neighbours": {"Y": "3 Br at 2.97 Å and 3 Sb at 2.99 Å", "Sb": "6 Y at 2.99 Å [octahedron]", "Br": "3 Y at 2.97 Å"}, "lowest_mixture_of_other_formulas": [{"formula": "YBr2", "space_group": "P6_3/mmc", "share_of_atoms": 0.6, "formation_energy_eV_per_atom": -1.941, "structure_is_by_analogy": true}, {"formula": "YSb", "space_group": "Fm-3m", "share_of_atoms": 0.4, "formation_energy_eV_per_atom": -1.405, "structure_is_from": "the Materials Project"}], "energy_above_that_mixture_meV_per_atom": 8}, "structure": {"cell": {"a": 4.21, "c": 9.922}, "sites": [["Y", "2d", "1/3", "2/3", 0.1749], ["Sb", "1a", 0, 0, 0], ["Br", "2d", "1/3", "2/3", 0.654]], "relaxed_in": "r²SCAN+rVV10", "before_relaxation": {"source": "a calculated one from the Alexandria database", "space_group": "P-3m1", "cell": {"a": 4.241, "c": 10.58}, "sites": [["Y", "2d", "1/3", "2/3", 0.1648], ["Sb", "1a", 0, 0, 0], ["Br", "2d", "1/3", "2/3", 0.6729]]}}, "notes_on_the_results": {"notes": ["Through its 3 Br, Y shares corners with 6 Y (Y–Br–Y 90°). That count leaves out Sb.", "The strongest bonds, judged by their lengths, form layers, and the shortest contact between those is Br–Br at 3.90 Å.", "The formation energy is relative to hcp Y (ferromagnetic in r²SCAN+rVV10, unlike the real metal; the moments lower that metal by about 40 meV per Y atom), rhombohedral Sb and solid Br₂.", "No lower state came from starting with parallel spins. The first, coarse run had moments, which died in the relaxation."]}, "run_times": {"relaxation_and_ground_state": ["The learned potential PET-MAD, first guess at the structure, which DFT may not use (5 atoms): 12 s on 4 vCPUs (AMD EPYC).", "r²SCAN+rVV10 single point, 4 runs (5 atoms): from 9 s (243 k-points, light settings) to 19 s (72 k-points, spin-polarised) on 4 vCPUs (Intel Xeon), summing to 59 s.", "r²SCAN+rVV10 relaxation, 3 runs (5 atoms): from 7 s (576 k-points, 5 steps) to 14 s (243 k-points, spin-polarised, 6 steps) on 16 vCPUs (Intel Xeon), summing to 34 s.", "r²SCAN+rVV10 single point with band energies (5 atoms, 400 k-points, bands at 192 k-points): 5 s on 16 vCPUs (Intel Xeon).", "r²SCAN+rVV10 single point with density of states (5 atoms, 144 k-points, 1,152-point k-mesh for the density of states): 29 s on 4 vCPUs (Intel Xeon).", "r²SCAN+rVV10+SOC single point with density of states (5 atoms, 144 k-points, 1,152-point k-mesh for the density of states): 11 s on 16 vCPUs (Intel Xeon).", "Together these used 20 vCPU-minutes."]}}